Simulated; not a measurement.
{"formula": "Ca3PtAg2", "space_group": "Cmmm", "property": "plasma frequency and Fermi velocity", "method": {"name": "r²SCAN", "program": "The DFT code and BoltzTraP2 26.3.1", "known_error": "In our tests on 28 metals, its plasma frequencies missed the measured ones by 13% in the median and were mostly too high, most of all in the magnets Fe and FeSn, at 1.7 and 2.6 times the measured."}, "notes": ["BoltzTraP2 interpolated the bands from 2290 irreducible k-points. The sums over the Fermi surface are at 300 K, without spin–orbit coupling. The plasma frequency is Drude's, unscreened. All electrons are taken to have one mean free path λ, which isn't calculated. Correlations that make electrons heavier are left out."], "values": {"plasma_frequency_eV": 5.02, "rms_fermi_velocity_1e5_m_per_s": 5.9, "resistivity_times_mean_free_path_1e-16_ohm_m2": 13.0, "lowest_plasma_frequency_eV": 4.93, "highest_plasma_frequency_eV": 5.12, "resistivity_times_mean_free_path_along_best_axis_1e-16_ohm_m2": 12.0, "resistivity_times_mean_free_path_along_worst_axis_1e-16_ohm_m2": 13.7}, "structure": {"cell": {"a": 5.064, "b": 15.224, "c": 7.303}, "sites": [["Ca", "4k", 0, 0, 0.2399], ["Ca", "8n", 0, 0.3279, 0.2321], ["Pt", "4i", 0, 0.1597, 0], ["Ag", "2b", 0.5, 0, 0], ["Ag", "2c", 0.5, 0, 0.5], ["Ag", "4j", 0, 0.1657, 0.5]], "relaxed_in": "r²SCAN", "starting_structure": "a calculated one from the Alexandria database"}, "ground_state": {"method": "r²SCAN", "program": "dft", "energy_above_hull_meV_per_atom": 30, "magnetic_order": "none"}, "notes_on_the_results": {"notes": ["The plasma frequency is 5.12 eV along c, 5.00 along a and 4.93 along b, with a root mean square of 5.02. On their own k-mesh, these sums have 0.65 states per eV and atom at the Fermi level.", "The resistivity times λ is 12.0 × 10⁻¹⁶ Ω m² along c, 13.5 along a and 13.7 along b, with a harmonic mean of 13.0."]}, "run_times": {"this_property": ["r²SCAN single point with band energies, 11 runs (12 atoms, 160 k-points): from 11 s (bands at 60 k-points) to 41 s (bands at 847 k-points) on 16 vCPUs, summing to 4.9 min.", "BoltzTraP2, band interpolation and Boltzmann transport, 5 runs (12 atoms, 7 bands): from 6 s (60 irreducible k-points) to 45 s (2,290 irreducible k-points) on 4 vCPUs (AMD EPYC), summing to 81 s.", "Together these used 84 vCPU-minutes."]}}